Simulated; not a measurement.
{"formula": "Ba4Bi2O", "space_group": "P2_1/m", "property": "refractive index and optical absorption", "method": {"name": "r²SCAN with spin–orbit coupling, by independent particles, with the shift that would give HSE06's gap without the coupling, and without excitons, local fields or phonons", "program": "dft", "known_error": "In our tests it missed 15 measured gaps of compounds of Tl, Pb or Bi by 0.4 eV on average, mostly too low, and eight refractive indices were 4% too high."}, "notes": ["Each transition is smeared by 0.1 eV, which limits how well an onset is placed.", "The remaining notes are on the crystal's structure and ground state.", "The ground state's two gaps alone don't show whether spin–orbit coupling has inverted the bands.", "Without spin–orbit coupling, the gap in r²SCAN+rVV10 of a compound of Pb, Bi or Po can be far wider than the real one, as it is in PbTe and Bi₂Te₃.", "With spin–orbit coupling a gap in r²SCAN+rVV10 is usually too narrow, unless the bands are inverted, so it needn't be nearer the real one than the gap without."], "caution": "The crystal's structure or ground state is in some doubt; see the notes after the results.", "values": {"refractive_index_at_long_wavelengths": 3.18, "electronic_permittivity": 10.1, "refractive_index_at_589_nm": 3.33, "refractive_index_at_589_nm_by_polarisation": {"at 50° from a": 3.28, "along b": 3.4, "at 28° from c": 3.32}, "birefringence_at_long_wavelengths": 0.13, "birefringence_at_589_nm": 0.113, "abbe_number": null, "onset_of_direct_absorption_at_1_per_μm_eV": 0.86, "onset_above_band_gap_eV": 0.18, "onset_of_direct_absorption_at_10_per_μm_eV": 1.45, "direct_absorption_at_589_nm_per_μm": 32, "efficiency_of_an_ideal_solar_cell_0.5_μm_thick_by_direct_absorption_percent": 20.2}, "structure": {"cell": {"a": 7.297, "b": 7.651, "c": 10.478, "beta": 111.38}, "sites": [["Ba", "2e", 0.0863, 0.25, 0.3512], ["Ba", "2e", 0.1312, 0.25, 0.9513], ["Ba", "4f", 0.4808, 0.5025, 0.731], ["Bi", "2e", 0.7009, 0.25, 0.0391], ["Bi", "2e", 0.8061, 0.25, 0.5858], ["O", "2e", 0.2983, 0.25, 0.2117]], "relaxed_in": "r²SCAN+rVV10", "starting_structure": "a calculated one from the Alexandria database"}, "ground_state": {"method": "r²SCAN+rVV10", "program": "dft", "energy_above_hull_meV_per_atom": 51, "magnetic_order": "none"}, "notes_on_the_results": {"notes": ["Every transition is moved up by 0.06 eV, which without the coupling would make the least direct gap 1.08 eV, as in HSE06. The coupling narrows r²SCAN's least direct gap by 0.40 eV, to 0.62 eV, which the shift makes 0.68 eV. It narrows r²SCAN's band gap by 0.40 eV, and the same change turns the 1.08 eV in HSE06 into 0.68 eV.", "Some polarisation reaches 1 per μm at 0.83 eV, and at 0.91 eV all of them do, a spread of 0.08 eV. The first polarisation lies along b and the last at 20° from c, 90° apart.", "Up to 8 eV, the mean ε₂, smoothed, has a peak of 10 at 2.4 eV.", "Light of 589 nm lies above the direct gap, so the index there is the real part of a complex one, which we haven't tested and which can change fast with the wavelength. The mean index doesn't rise from 656 nm to 486, where it is 3.56 and 2.79, so it has no Abbe number.", "Sunlight (AM1.5G) offers 61.1 mA/cm² above the band gap of 0.68 eV, of which a film 500 nm thick on a mirror, with no reflection at its front, absorbs 54.4. With only the radiative loss of a perfect absorber with that gap, a film's efficiency would be 20.2%.", "Without the coupling, by the same functional and shift, absorption would reach 1 per μm at 1.23 eV, which is 0.15 eV above its band gap of 1.08 eV; the spread between polarisations would be 0.15 eV; at 589 nm the absorption would be 27 per μm and the index 3.88; a film's efficiency would be 29.2%.", "The remaining notes are on the crystal's structure and ground state.", "The crystal lies 51 meV per atom above another structure of this formula, one from the Materials Project in space group I4mm."]}, "run_times": {"this_property": ["r²SCAN single point (14 atoms, 24 k-points): 16 s on 4 vCPUs (AMD EPYC).", "r²SCAN single point (14 atoms, 72 k-points): 11 s on 16 vCPUs (AMD EPYC).", "r²SCAN single point with band energies (14 atoms, 24 k-points, bands at 55 k-points): 12 s on 16 vCPUs (AMD EPYC).", "r²SCAN single point with band energies (14 atoms, 24 k-points, bands at 5 k-points): 13 s on 4 vCPUs (AMD EPYC).", "HSE06 single point with band energies (14 atoms, 30 k-points, bands at 6 k-points): 32 s on 32 vCPUs (AMD EPYC).", "r²SCAN+SOC single point with band energies (14 atoms, 24 k-points, with a search for the band edges over many further k-points): 48 s on 16 vCPUs (AMD EPYC).", "r²SCAN+SOC ground state and band symmetries (14 atoms, 4×4×4 k-mesh): 3.0 min on 16 vCPUs (AMD EPYC).", "r²SCAN+SOC single point with independent-particle optics (14 atoms, 54 k-points, 432-point k-mesh for the optics, 264 empty bands): 41 min on 32 vCPUs (AMD EPYC).", "r²SCAN single point with independent-particle optics (14 atoms, 54 k-points, 432-point k-mesh for the optics, 132 empty bands): 2.8 min on 16 vCPUs (AMD EPYC).", "r²SCAN single point with independent-particle optics (14 atoms, 30 k-points, 132 empty bands): 23 min on 4 vCPUs (AMD EPYC).", "Together these used 26 vCPU-hours."]}}